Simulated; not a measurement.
{"formula": "TiMn6Si6", "space_group": "P6/mmm", "property": "magnetic moments under pressure", "method": {"name": "r²SCAN, from cells of slightly less and more volume with the shape and atoms relaxed, at 0 K", "program": "dft", "known_error": "In our tests of r²SCAN on three strongly magnetic metals, the net moment's fall with pressure was within 12% of the measured one in two of them, but three times too small in YFe₂, and in 29 crystals whose d ln m/d ln V was 1 or more, another meta-GGA found no magnetic order in half, and typically differed by a factor of two in the rest."}, "notes": ["r²SCAN can give V, Cr or Mn moments that are too large, or that the real metal lacks, and may then make it far too soft. In one test, on ten metals in which a third or more of the atoms were of those elements and had at least 1 μB, three bulk moduli were 24 to 43% below the measured ones, and the rest within 18%.", "The remaining notes are on the crystal's structure and ground state.", "r²SCAN can give a metal moments that are too large, or that the real one lacks, and can choose the wrong order."], "structure": {"cell": {"a": 4.93, "c": 7.817}, "sites": [["Ti", "1a", 0, 0, 0], ["Mn", "6i", 0.5, 0, 0.249], ["Si", "2c", "1/3", "2/3", 0], ["Si", "2d", "1/3", "2/3", 0.5], ["Si", "2e", 0, 0, 0.3395]], "relaxed_in": "r²SCAN", "starting_structure": "a guess, made by putting other elements into a structure that a learned potential had relaxed, and scaling its cell"}, "values": {"log_moment_slope_with_log_volume": 1.13, "hydrostatic_bulk_modulus_GPa": 172}, "ground_state": {"method": "r²SCAN", "program": "dft", "energy_above_hull_meV_per_atom": 36, "magnetic_order": "antiferromagnetic"}, "notes_on_the_results": {"notes": ["With 2% less and more volume (steps of 0.02 in ln V), and the shape and atoms relaxed, in the same magnetic order, the pressure changes by +3.59 and −3.28 GPa, which is a bulk modulus of 172 GPa. Each 1% of volume changes a by 0.35% and c by 0.30%.", "The integral of the spin density's size, which is 1.16 μB per atom, changes by −2.26% when squeezed and by +2.25% when stretched, so d ln m/d ln V is 1.13."]}, "run_times": {"this_property": ["r²SCAN relaxation in a fixed cell, 5 runs (26 atoms, 400 k-points, spin-polarised): from 40 s (3 steps) to 66 s (1 step) on 16 vCPUs, summing to 4.2 min."]}}